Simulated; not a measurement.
{"formula": "PbAc2NiO6", "space_group": "C2/m", "property": "effective masses", "method": {"name": "r²SCAN+U without spin–orbit coupling or phonons, as the bare bands' conductivity masses, averaged over each edge's carriers at 300 K", "program": "The DFT code and BoltzTraP2 26.3.1", "known_error": "We have no test on magnets, whose masses depend strongly on the functional and the U."}, "notes": ["A carrier's mass is the harmonic mean over directions.", "The distance to the next band is the least at one k-point, among the states within 0.1 eV of the edge.", "The masses are averaged over magnetic domains.", "The moments are held in their order, which a real crystal may have lost at 300 K. Another order, even of nearly the same energy, can halve or double a heavy mass.", "These masses can depend strongly on the U, and with the same U two codes differed by a quarter in one of our tests. Real carriers in such a crystal may hop as small polarons, which are left out.", "The remaining notes are on the crystal's structure and ground state.", "In our tests on oxides of divalent Mn or Ni, the gap in r²SCAN with a U was mostly too narrow, by up to 1.8 eV.", "r²SCAN+U can choose the wrong magnetic order, or give one to a crystal that really has none."], "structure": {"cell": {"a": 10.094, "b": 5.79, "c": 5.903, "beta": 124.93}, "sites": [["Pb", "2a", 0, 0, 0], ["Ni", "2d", 0, 0.5, 0.5], ["Ac", "4i", 0.2474, 0, 0.7354], ["O", "4i", 0.2544, 0, 0.1635], ["O", "8j", 0.0528, 0.2549, 0.309]], "relaxed_in": "r²SCAN+U (U = 2.4 eV on Ni)", "starting_structure": "a calculated one from the Alexandria database"}, "values": {"electron_mass_mₑ": 0.44, "electron_masses_by_direction_mₑ": {"along b": 0.39, "at 27° from the normal to the ab plane": 0.46, "at 7° from [10−1]": 0.5}, "electron_density_of_states_mass_mₑ": 0.43, "effective_density_of_conduction_states_at_300_K_per_cm3": 7.1e+18, "distance_to_the_next_conduction_band_of_its_spin_eV": 1.1, "hole_mass_mₑ": 0.96, "hole_masses_by_direction_mₑ": {"normal to the bc plane": 0.69, "along c": 1.2, "along b": 1.2}, "hole_density_of_states_mass_mₑ": 2.1, "effective_density_of_valence_states_at_300_K_per_cm3": 7.7e+19, "distance_to_the_next_valence_band_of_its_spin_eV": 0.28}, "ground_state": {"method": "r²SCAN+U", "program": "dft", "energy_above_hull_meV_per_atom": 26, "magnetic_order": "antiferromagnetic"}, "notes_on_the_results": {"notes": ["The magnetic cell is twice as large as the crystal's primitive cell. That folds the bands, so the next band can be the same one, brought from another wavevector."]}, "run_times": {"this_property": ["r²SCAN+U single point with band energies, 6 runs (20 atoms, 150 k-points, spin-polarised): from 46 s (bands at 1 k-point) to 7.5 min (bands at 292 k-points) on 16 vCPUs (Intel Xeon), summing to 18 min.", "BoltzTraP2, band interpolation and Boltzmann transport (20 atoms, 6 bands, 623 irreducible k-points): 5 s on 4 vCPUs (AMD EPYC).", "Together these used 4.8 vCPU-hours."]}}